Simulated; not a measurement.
{"material": "amorphous SiO₂/largely crystalline HfO₂ with an oxide layer of 75% Ti and 25% W", "family": "dipole layers between amorphous silica and largely crystalline hafnia", "design": {"dopant": "W", "codopant": "Ti", "share": 75}, "added_cations_1e14_per_cm2": {"Ti": 5.44, "W": 1.81}, "method": "Learned potentials made this structure. NEP89 quenched the two films, and PET-MAD relaxed them, and then, with every mass set to 25 u, melted the middle of the stack at 5000 K, held it at 3200 K for 4.5 ps, cooled it to 1400 K in 9 ps and then to 100 K, and relaxed it. r²SCAN at 500 eV (PAW, Γ point, dipole correction) then relaxed it for up to 12 steps, towards 0.12 eV/Å. Atoms tagged 0 stayed where the potentials put them, and those tagged 2 moved as one body. The undoped stacks' and crystalline oxides' values were calculated beforehand in the DFT code, with the same PAW files. A threshold shift is the vacuum step of a blank, which is the same stack with a layer of HfO₂, less this stack's.", "check_against_measurements": "This method missed its check: for six elements, differences between mean shifts were 0.32 V off, where 0.25 was allowed and predicting no change gives 0.44. That supports a large change's direction, and not its size. The other quantities are unchecked. Measured with Ti alone, in other stacks: about +0.25 V for 1 nm of its oxide (Maeng et al., Applied Physics Letters 96, 082905, 2010). No measured shift was compared for W.", "limits": "There is no silicon channel, gate metal or fixed charge, and the layer was put at the interface by hand. The potentials have no explicit long-range electrostatics. PET-MAD's energies favour large dipoles more than r²SCAN's do, so it probably exaggerates differences between layers. The slab's free faces can set its gap. The melt's height is fixed by an assumed volume for each oxide, which the added thickness mostly repeats.", "note": "This is one small glass. Its step scatters from glass to glass by 0.6 to 1.2 V, depending on the layer, so only the mean of many is a prediction. A state's shares are as the DFT code divides it among the atoms, and another division would give other shares.", "zero_of_the_shifts": "The blank only adds HfO₂ to HfO₂, which should shift nothing, yet its vacuum step lies 0.26 ± 0.05 V from that of the stack with no layer, for an unknown cause. So the zero of these shifts is unsure by about that much, and those from the blank were mostly more negative than the measured ones. This layer's mean shift is negative from the blank and positive from the stack with no layer, so the calculation doesn't show which way it moves a threshold.", "threshold_shift_of_all_cells_V": {"mean": -0.244, "standard_error": 0.078, "cells": 125, "mean_from_the_stack_with_no_layer": 0.011}, "r2SCAN": {"vacuum_step_hafnia_less_silica_eV": -0.698, "slab_gap_eV": 2.48, "highest_filled_state_shares": {"O": 0.95, "Si": 0.0, "Hf": 0.05, "W": 0.0, "Ti": 0.0}, "lowest_empty_state_shares": {"O": 0.23, "Si": 0.0, "Hf": 0.02, "W": 0.07, "Ti": 0.67}, "threshold_shift_V": -0.036, "largest_force_left_eV_per_angstrom": 0.051, "dopants": {"Ti": {"effective_coordination_number": 4.44, "oxygen_bond_angstrom": 1.876, "share_of_its_oxygens_on_Si": 0.29, "share_of_its_oxygens_on_Hf": 0.54}, "W": {"effective_coordination_number": 4.65, "oxygen_bond_angstrom": 1.837, "share_of_its_oxygens_on_Si": 0.09, "share_of_its_oxygens_on_Hf": 0.64}}, "Si_O_Si_bridges": 44, "oxygens_on_one_Si": 8, "O_O_bonds": 0}, "structure_from_the_learned_potentials": {"cell_angstrom": [10.5, 10.5, 30.0], "elements": "O O Si O O O O O O O Si O O O Si Si O O Si Si O O Si Si O O Si O Si Si O Si Si Si Si Si O Si Si O Si O Si O O O O O Si O O O O O O Si O O O O O O O Si O O Si O O O O O O Hf Hf Hf O O O Hf O O O O O Hf O O O Hf Hf Hf O O O Hf O O O O O Hf O O O O O O O Hf O O O O Hf O Hf O O Hf Hf O O O Hf O O O O O Hf O Hf Hf Hf Hf O Hf O O O Hf O Hf W O O O Ti O O O O Ti Ti O W O Ti Ti O O Ti O O O O O O O", "tags": "10100010110100101111011010000011100011111111101011110000100000100001011122112221211122111112122221211212212122121111121221112222222111121112222111111111111111111111111111", "positions_angstrom": [[8.411, 9.08, 10.245], [10.096, 2.97, 6.402], [0.583, 10.374, 11.738], [10.276, 7.886, 8.526], [8.275, 9.634, 7.882], [0.673, 5.413, 7.644], [7.529, 3.846, 10.693], [6.567, 9.819, 5.737], [1.159, 6.227, 10.085], [9.389, 8.612, 18.435], [7.968, 6.648, 6.751], [8.19, 3.066, 13.555], [10.433, 0.871, 7.947], [6.603, 4.826, 8.744], [8.061, 6.129, 12.695], [10.237, 1.318, 6.392], [2.967, 2.626, 13.755], [6.655, 9.611, 14.162], [5.779, 9.835, 12.779], [2.251, 5.469, 11.031], [8.426, 7.992, 5.896], [3.451, 1.918, 11.304], [4.056, 1.882, 12.785], [3.906, 7.888, 8.302], [3.244, 6.622, 11.605], [9.047, 0.356, 5.768], [1.273, 0.52, 8.778], [5.052, 3.951, 6.922], [8.095, 9.594, 6.27], [8.754, 8.41, 8.834], [5.531, 6.064, 10.744], [4.606, 7.352, 11.128], [3.098, 2.695, 9.952], [2.573, 0.771, 6.238], [4.541, 2.48, 7.373], [5.128, 10.182, 6.403], [1.011, 1.214, 12.588], [9.569, 3.655, 12.944], [8.202, 0.067, 10.921], [8.023, 7.405, 13.684], [6.894, 5.308, 10.278], [5.245, 8.371, 12.244], [1.846, 3.811, 13.714], [2.921, 4.296, 10.117], [1.747, 4.67, 12.344], [2.347, 10.496, 7.674], [5.396, 2.771, 12.859], [4.578, 6.407, 8.153], [8.842, 3.013, 10.153], [9.858, 3.147, 11.421], [7.964, 6.314, 11.067], [8.373, 1.433, 10.016], [7.896, 7.128, 8.32], [5.435, 1.147, 7.084], [3.135, 2.264, 6.577], [9.962, 4.317, 7.365], [6.766, 0.029, 11.674], [4.354, 2.448, 8.979], [2.32, 7.533, 8.063], [6.473, 6.124, 6.394], [8.878, 5.3, 6.641], [1.109, 0.936, 5.557], [4.245, 8.298, 9.838], [0.96, 6.769, 8.538], [9.624, 3.639, 8.812], [4.681, 8.892, 7.288], [5.628, 5.337, 7.545], [1.792, 1.974, 9.322], [3.78, 10.468, 5.479], [9.444, 0.054, 11.952], [0.311, 3.286, 13.939], [0.987, 10.165, 10.156], [5.844, 5.63, 22.511], [7.099, 2.128, 24.092], [3.957, 8.092, 17.317], [3.493, 2.093, 20.312], [8.567, 5.632, 22.697], [5.845, 2.129, 22.51], [5.807, 0.379, 24.467], [5.477, 0.469, 17.636], [5.805, 7.385, 24.466], [6.754, 6.962, 20.11], [5.812, 3.84, 15.558], [6.676, 0.593, 19.242], [0.552, 3.881, 24.459], [9.683, 7.38, 22.985], [9.782, 9.364, 14.917], [9.651, 7.101, 20.894], [1.281, 0.994, 15.679], [5.586, 5.218, 16.968], [5.871, 9.134, 20.368], [7.101, 9.127, 24.092], [9.207, 0.157, 17.102], [3.319, 2.131, 22.706], [5.848, 9.125, 22.509], [9.682, 3.88, 22.984], [0.553, 0.38, 24.459], [1.547, 5.455, 18.561], [8.569, 9.129, 22.698], [2.482, 6.886, 16.513], [8.506, 3.547, 16.748], [4.431, 7.383, 22.997], [7.508, 6.029, 16.299], [8.249, 7.378, 24.515], [2.994, 3.88, 24.519], [4.512, 3.856, 20.833], [5.806, 3.883, 24.467], [3.878, 1.506, 18.35], [8.246, 3.88, 24.511], [1.844, 9.129, 24.092], [4.43, 0.105, 20.856], [0.552, 7.38, 24.459], [9.274, 1.238, 14.866], [3.976, 10.052, 16.484], [8.635, 0.141, 19.16], [7.856, 9.095, 20.272], [0.34, 2.141, 20.231], [0.595, 5.624, 22.503], [1.11, 9.177, 16.868], [1.845, 5.628, 24.091], [7.101, 5.63, 24.092], [1.674, 7.327, 20.554], [4.459, 6.463, 18.399], [1.067, 1.731, 18.159], [9.682, 0.381, 22.986], [3.317, 9.133, 22.706], [2.993, 0.381, 24.521], [3.318, 5.632, 22.705], [0.592, 2.128, 22.504], [8.248, 0.379, 24.514], [4.433, 0.381, 22.998], [4.369, 7.713, 20.838], [2.47, 9.075, 20.678], [2.284, 0.352, 17.404], [0.544, 5.639, 20.32], [4.434, 3.883, 22.995], [10.05, 6.885, 16.334], [9.989, 2.143, 16.84], [6.749, 0.966, 16.212], [0.594, 9.126, 22.504], [8.565, 2.129, 22.698], [1.846, 2.13, 24.091], [2.991, 7.38, 24.52], [5.23, 5.646, 20.116], [2.073, 5.163, 16.833], [1.949, 0.657, 20.504], [2.799, 9.221, 18.689], [1.998, 3.332, 20.224], [0.415, 0.395, 14.161], [10.008, 3.929, 20.854], [9.404, 5.277, 12.992], [2.15, 4.785, 14.958], [0.358, 4.207, 16.722], [7.0, 7.521, 15.216], [6.516, 3.68, 13.916], [3.592, 4.316, 17.14], [9.95, 8.64, 16.61], [0.956, 9.385, 12.967], [8.468, 7.372, 19.629], [7.97, 10.499, 15.34], [6.213, 4.648, 18.702], [4.518, 0.338, 13.092], [9.133, 5.166, 17.023], [9.271, 2.065, 18.798], [7.817, 8.721, 16.296], [9.275, 5.787, 18.759], [5.509, 9.033, 18.325], [9.733, 0.474, 20.795], [5.269, 7.183, 15.901], [6.712, 5.354, 13.239]]}, "structure_after_r2SCAN": {"cell_angstrom": [10.5, 10.5, 30.0], "elements": "O O Si O O O O O O O Si O O O Si Si O O Si Si O O Si Si O O Si O Si Si O Si Si Si Si Si O Si Si O Si O Si O O O O O Si O O O O O O Si O O O O O O O Si O O Si O O O O O O Hf Hf Hf O O O Hf O O O O O Hf O O O Hf Hf Hf O O O Hf O O O O O Hf O O O O O O O Hf O O O O Hf O Hf O O Hf Hf O O O Hf O O O O O Hf O Hf Hf Hf Hf O Hf O O O Hf O Hf W O O O Ti O O O O Ti Ti O W O Ti Ti O O Ti O O O O O O O", "tags": "10100010110100101111011010000011100011111111101011110000100000100001011122112221211122111112122221211212212122121111121221112222222111121112222111111111111111111111111111", "positions_angstrom": [[8.395, 9.056, 10.242], [10.096, 2.97, 6.402], [0.666, 10.309, 11.689], [10.276, 7.886, 8.526], [8.275, 9.634, 7.882], [0.673, 5.413, 7.644], [7.581, 3.822, 10.679], [6.567, 9.819, 5.737], [1.199, 6.225, 10.075], [9.823, 8.425, 18.308], [7.968, 6.648, 6.751], [8.356, 2.932, 13.464], [10.433, 0.871, 7.947], [6.603, 4.826, 8.744], [8.274, 6.077, 12.583], [10.237, 1.318, 6.392], [3.116, 2.61, 13.672], [6.85, 9.518, 14.122], [5.903, 9.804, 12.804], [2.315, 5.464, 10.986], [8.426, 7.992, 5.896], [3.488, 1.824, 11.259], [4.186, 1.85, 12.702], [3.906, 7.888, 8.302], [3.34, 6.587, 11.554], [9.047, 0.356, 5.768], [1.273, 0.52, 8.778], [5.052, 3.951, 6.922], [8.095, 9.594, 6.27], [8.754, 8.41, 8.834], [5.676, 6.129, 10.749], [4.685, 7.368, 11.111], [3.103, 2.666, 9.951], [2.573, 0.771, 6.238], [4.541, 2.48, 7.373], [5.128, 10.182, 6.403], [1.136, 1.14, 12.535], [9.73, 3.558, 12.883], [8.265, 0.046, 10.918], [8.294, 7.378, 13.531], [6.982, 5.302, 10.252], [5.31, 8.378, 12.237], [1.988, 3.782, 13.63], [2.966, 4.274, 10.087], [1.817, 4.647, 12.282], [2.347, 10.496, 7.674], [5.505, 2.77, 12.646], [4.578, 6.407, 8.153], [8.884, 2.977, 10.14], [9.967, 3.068, 11.35], [8.15, 6.254, 10.957], [8.416, 1.402, 10.002], [7.896, 7.128, 8.32], [5.435, 1.147, 7.084], [3.135, 2.264, 6.577], [9.962, 4.317, 7.365], [6.851, 0.039, 11.696], [4.354, 2.448, 8.979], [2.32, 7.533, 8.063], [6.473, 6.124, 6.394], [8.878, 5.3, 6.641], [1.109, 0.936, 5.557], [4.286, 8.308, 9.826], [0.96, 6.769, 8.538], [9.624, 3.639, 8.812], [4.681, 8.892, 7.288], [5.628, 5.337, 7.545], [1.781, 1.973, 9.328], [3.78, 10.468, 5.479], [9.539, -0.006, 11.898], [0.473, 3.229, 13.886], [1.029, 10.11, 10.104], [6.364, 5.394, 22.379], [7.618, 1.892, 23.96], [4.332, 7.915, 17.215], [3.953, 1.884, 20.222], [9.087, 5.396, 22.566], [6.364, 1.892, 22.378], [6.326, 0.143, 24.335], [5.871, 0.269, 17.551], [6.325, 7.149, 24.335], [7.209, 6.74, 19.925], [6.099, 3.684, 15.374], [7.098, 0.367, 19.129], [1.072, 3.644, 24.327], [10.203, 7.144, 22.854], [10.097, 9.238, 14.803], [10.132, 6.878, 20.754], [1.649, 0.881, 15.606], [5.958, 5.058, 16.806], [6.327, 8.893, 20.238], [7.62, 8.891, 23.96], [9.593, -0.024, 16.995], [3.839, 1.895, 22.575], [6.367, 8.889, 22.377], [10.201, 3.644, 22.852], [1.072, 0.144, 24.328], [1.955, 5.234, 18.452], [9.088, 8.893, 22.567], [2.828, 6.753, 16.44], [8.86, 3.382, 16.634], [4.951, 7.147, 22.865], [7.851, 5.873, 16.129], [8.768, 7.142, 24.384], [3.513, 3.644, 24.387], [4.998, 3.629, 20.699], [6.325, 3.646, 24.336], [4.293, 1.317, 18.25], [8.766, 3.644, 24.379], [2.363, 8.893, 23.96], [4.885, -0.145, 20.725], [1.071, 7.144, 24.328], [9.61, 1.125, 14.796], [4.36, 9.879, 16.394], [9.054, -0.054, 19.056], [8.308, 8.876, 20.157], [0.792, 1.932, 20.104], [1.114, 5.388, 22.371], [1.496, 9.02, 16.704], [2.365, 5.392, 23.959], [7.62, 5.394, 23.96], [2.168, 7.094, 20.463], [4.865, 6.259, 18.267], [1.468, 1.565, 18.064], [10.202, 0.145, 22.854], [3.836, 8.897, 22.575], [3.512, 0.145, 24.39], [3.837, 5.396, 22.573], [1.111, 1.892, 22.373], [8.768, 0.143, 24.382], [4.952, 0.145, 22.866], [4.848, 7.471, 20.71], [2.917, 8.868, 20.59], [2.685, 0.183, 17.321], [1.023, 5.424, 20.22], [4.953, 3.646, 22.863], [10.415, 6.74, 16.164], [10.356, 1.997, 16.765], [7.14, 0.827, 16.154], [1.113, 8.889, 22.373], [9.084, 1.893, 22.566], [2.365, 1.894, 23.959], [3.511, 7.144, 24.388], [5.685, 5.423, 19.955], [2.426, 5.025, 16.706], [2.406, 0.442, 20.374], [3.162, 9.025, 18.572], [2.466, 3.116, 20.118], [0.728, 0.279, 14.128], [10.475, 3.719, 20.728], [9.572, 5.179, 12.911], [2.36, 4.778, 14.826], [0.714, 4.028, 16.637], [7.315, 7.392, 15.1], [6.69, 3.609, 13.71], [3.949, 4.16, 16.908], [10.329, 8.494, 16.48], [1.141, 9.292, 12.836], [8.926, 7.164, 19.501], [8.304, 10.358, 15.232], [6.605, 4.427, 18.507], [4.664, 0.339, 13.125], [9.492, 5.002, 16.86], [9.669, 1.877, 18.704], [8.157, 8.58, 16.178], [9.651, 5.603, 18.587], [5.9, 8.824, 18.211], [10.204, 0.246, 20.661], [5.605, 7.021, 15.773], [6.918, 5.334, 13.152]]}, "run_times": ["melt and quench of 2 cells with the learned potential PET-MAD, 64 runs (170 atoms): 3,708 to 6,446 s each on 4 vCPUs (AMD EPYC).", "r²SCAN relaxation, 128 runs (170 atoms): 111 to 1,023 s each on 16 vCPUs (AMD EPYC, Intel Xeon).", "HSE06 single point, 4 runs (170 atoms): 633 to 946 s each on 16 vCPUs (AMD EPYC, Intel Xeon)."]}